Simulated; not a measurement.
{"formula": "SrCo2Si", "space_group": "R-3m", "property": "optical response and colour of a metal", "method": {"name": "r²SCAN", "program": "dft", "known_error": "In our tests on 21 metals, its reflectance near 633 nm missed the measured one by 4 percentage points in the median, but by 19 to 28 in copper, TiN and AuAl₂, and in an earlier test by 38 in VN."}, "notes": ["The spectrum is that of independent particles, without local fields or spin–orbit coupling. The free electrons' damping isn't calculated, but taken as 0.1 eV. The transitions between bands are smeared by 0.1 eV, and their lifetimes, which would smooth peaks and dips, are left out.", "A reflectance is a flat surface's at normal incidence, and the colour is that of its mirror reflection in daylight. They and ε are means over polarisations. The film is free-standing and has that mean ε, and the sunlight is AM1.5G. The sphere is far smaller than the wavelength, and a value for a range is a mean over photon energy. The dip is the lowest clear local minimum from 390 to 750 nm, and its place is only rough.", "These are the figures of the magnetic order that is given, and can change much with that order. The plasma energy and colour can be far off if the moments are false.", "The lowest plasmon is taken as the first energy at which ε₁ rises through zero with an ε₂ under 2, or under 5 if that zero is sharp. The strongest peak of energy loss can lie far higher. Over 8 eV ε₁ often grazes zero, so the plasmon can be many eV wide, and another zero could have counted. Its energy hasn't been tested against measurement.", "The remaining notes are on the crystal's structure and ground state.", "r²SCAN puts the magnetic metals Cr, Fe and Co too low in energy beside many of their compounds, so one that has been made can seem unstable, most of all where that element is among its competing phases.", "r²SCAN can give a metal moments that are too large, or that the real one lacks, and can choose the wrong order."], "caution": "The crystal's structure or ground state is in some doubt; see the notes after the results.", "structure": {"cell": {"a": 4.067, "c": 16.238}, "sites": [["Sr", "3a", 0, 0, 0], ["Co", "6c", 0, 0, 0.1784], ["Si", "3b", 0, 0, 0.5]], "relaxed_in": "r²SCAN", "starting_structure": "a calculated one from the Alexandria database"}, "values": {"unscreened_plasma_energy_of_free_electrons_eV": 4.04, "least_unscreened_plasma_energy_over_polarisations_eV": 0.23, "polarisation_of_plasmon_and_onset": "across c", "lowest_plasmon_eV": 13.13, "interband_onset_eV": null, "reflectance_percent": {"450 nm": 46, "550 nm": 50, "633 nm": 55, "650 nm": 58}, "permittivity_at_633_nm": {"ε1": -3.4, "ε2": 15}, "dip_in_reflectance": {"wavelength_nm": 490, "reflectance_percent": 44}, "interband_ε2": {"0.5 eV": 9.2, "0.75 eV": 7.9, "1 eV": 11, "1.25 eV": 10, "1.5 eV": 13, "2 eV": 13, "3 eV": 9.2, "5 eV": 4.4}, "plasmonic_quality_−ε1/ε2_at_633_nm": 0.22, "colour_CIELAB": {"L*": 75, "a*": 2, "b*": 3, "C*": 3}, "sunlight_absorbed_by_an_opaque_piece_percent": 49, "daylight_through_a_10_nm_film_percent": 32, "width_of_hyperbolic_range_eV": 0.49, "absorption_of_a_small_sphere_in_water_um2_per_um3": {"400 to 700 nm": 20, "700 to 1350 nm": 6.0}, "mean_interband_ε2_from_800_to_2500_nm": 10}, "ground_state": {"method": "r²SCAN", "program": "dft", "energy_above_hull_meV_per_atom": 32, "magnetic_order": "antiferromagnetic", "kind_of_order_is_decided_in_this_method": false}, "notes_on_the_results": {"notes": ["The free electrons' plasma energy is 4.04 eV (5.0 across c and 0.2 along c). The plasmon is given for light polarised across c, where the crystal conducts best. That polarisation's ε₁ first rises through zero at 1.32 eV, but with an ε₂ of 9.9 that is too damped to count as a plasmon. The lowest zero that is sharp, or has little loss, is the plasmon at 13.13 eV.", "Up to 8 eV, the mean ε₂ of the transitions between bands has a local peak of 26 at 1.8 eV. For light polarised across c, the ε₂ of the transitions between bands is already over 1 at 0.3 eV, the lowest energy that is looked at, so no onset is given. A clear window, in which it stays under 1 just above the plasmon, is looked for only where the plasmon lies under 5 eV.", "At 633 nm, by axis, ε is −5.8 + 15i across c and 1.5 + 16i along c. Depending on the polarisation, it reflects 58% across c and 49% along c, a contrast of 9 points.", "The absorption of a small sphere of it in water has no strong, clear peak between 0.5 and 5 eV, but rises to 66 μm² per μm³ by 5 eV. The sphere's plasmon needs ε₁ near −3.5 and a small ε₂.", "From 0.3 eV, the lowest energy that is looked at, to 0.79 eV the crystal is hyperbolic: ε₁ is negative for one polarisation and positive for another, and in both larger in size than ε₂. The loss matters least at 0.36 eV, where ε is −149 + 54i across c and 17 + 0.25i along c. Its upper end is set by the negative ε₁, and just beyond it ε is −16 + 17i across c.", "The remaining notes are on the crystal's structure and ground state.", "The magnetic order is undecided, since the lowest states are too close to rank with confidence."]}, "run_times": {"this_property": ["r²SCAN single point with independent-particle optics (8 atoms, 1,568 k-points, 125 bands, k·p interpolation between the k-points, spin-polarised): 2.0 min on 16 vCPUs (Intel Xeon)."]}}